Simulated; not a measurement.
{"formula": "Mg2NiO4", "space_group": "Imma", "property": "quasiparticle band gap", "method": {"name": "G₀W₀ from r²SCAN with the DFT code's correction for the incomplete basis, without phonons or spin–orbit coupling", "program": "The DFT code, with the basis correction from", "known_error": "In our tests on 9 compounds of Fe, Co or Ni, G₀W₀ from r²SCAN with the basis correction and the self-energy's diagonal alone missed 9 measured band gaps by 0.3 eV on average (by 35% in the median) and by 0.4 at worst, and was too wide in 8 and too narrow in 1. Spin–orbit coupling was included in 7 of those tests."}, "notes": ["If the gap lies between d levels of Ni, it is among the least sure in GW, and can change by over 0.5 eV with the functional that GW starts from.", "Excitons absorb light below this gap: by some tens of meV in a covalent semiconductor, by up to several tenths of an eV in an oxide, and by 1 to 4 eV where molecular ions or separate groups, such as NO₂⁻ or VO₄³⁻, hold them.", "Coordinates of k are in the reciprocal axes of the conventional cell."], "structure": {"cell": {"a": 5.778, "b": 5.806, "c": 8.367}, "sites": [["Mg", "4a", 0, 0, 0], ["Mg", "4e", 0, 0.25, 0.6069], ["Ni", "4c", 0.25, 0.25, 0.25], ["O", "8h", 0, 0.0339, 0.2494], ["O", "8i", 0.2349, 0.25, 0.0271]], "relaxed_in": "r²SCAN+U (U = 2.4 eV on Ni)", "starting_structure": "a guess, made by putting other elements into another crystal's structure, and relaxing or resizing it with learned potentials"}, "values": {"band_gap_eV": 1.92, "gap_type": "indirect", "valence_top_at": "Γ", "conduction_bottom_at": "near k = (0.42, 0.51, 0)", "least_direct_gap_eV": 2.25, "least_direct_gap_at": "zone-boundary point k = (0, 0, 1)", "numerical_error_eV": 0.25, "quasiparticle_weight_at_valence_top": 0.69, "quasiparticle_weight_at_conduction_bottom": 0.68, "gap_between_the_same_states_in_r²SCAN_eV": 0.58, "gap_between_the_same_states_with_bare_exchange_eV": 12.0}, "ground_state": {"method": "r²SCAN+U", "program": "dft", "energy_above_hull_meV_per_atom": 95, "band_gap_eV": 0.76, "magnetic_order": "none"}, "notes_on_the_results": {"notes": ["G₀W₀ starts from r²SCAN without the U, whose gap on this structure is 0.58 eV.", "On 128 k-points, with the screening and the empty bands cut off at 100 eV, G₀W₀'s gap is an unconverged 2.09 eV between the final edge states. Extrapolating the mesh, from 48 and 128 points, changes that by 0.00 eV. The DFT code's own correction for the incomplete basis, taken from two further runs on that finer mesh, one without it and one with it and with the program's own choice of bands and screening cutoff, changes it by −0.17 eV. An edge lies between the mesh's points, where the correction is interpolated. The numerical error is about ±0.25 eV, mostly from the basis. The basis's share of that error isn't measured for this crystal, but is taken as 40% of the correction, and at least 0.25 eV.", "G₀W₀ more than doubles r²SCAN's gap, so it depends more than usual on that start. In our tests on 14 such crystals (with an extrapolated basis), a start from HSE06 gave 0.1 to 1.3 eV more, with a median of 0.45.", "The compact d levels of Ni converge very slowly with the basis in GW, so where they form a band edge, the gap rests on the DFT code's correction for that basis, and may be off by a few tenths of an eV.", "As is usual, this G₀W₀ takes only the self-energy's diagonal, and linearises the quasiparticle equation. The weights Z are from the runs without the basis correction.", "The DFT code gives the quasiparticle levels and their correction for the basis, and our own scripts extrapolate them in k-points and interpolate them onto a denser mesh of k-points."]}, "run_times": {"this_property": ["G₀W₀@r²SCAN quasiparticle energies with their ground state (14 atoms, 48 k-points, 381 bands, 100 eV screening cutoff): 22 s on 4 vCPUs (AMD EPYC).", "G₀W₀@r²SCAN quasiparticle energies with their ground state (14 atoms, 128 k-points, 381 bands, 100 eV screening cutoff): 32 s on 16 vCPUs (AMD EPYC).", "r²SCAN+U single point with band energies (14 atoms, 300 k-points, bands at 31 k-points): 21 s on 4 vCPUs (AMD EPYC).", "G₀W₀@r²SCAN quasiparticle energies without the basis correction, with their ground state (14 atoms, 128 k-points, 381 bands, 100 eV screening cutoff): 2.9 min on 16 vCPUs (Intel Xeon).", "G₀W₀@r²SCAN quasiparticle energies with the basis correction, with their ground state (14 atoms, 128 k-points, 271 bands, 100 eV screening cutoff): 3.5 min on 16 vCPUs (Intel Xeon).", "Together these used 1.9 vCPU-hours."]}}